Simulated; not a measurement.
{"formula": "Ba3CaO4", "space_group": "Amm2", "property": "surface energy and band edges", "of": {"face": "(0 3 1)", "terminations": ["O, with Ba2O at 0.12 Å beneath it as cut", "O, with BaCaO at 0.33 Å beneath it as cut"]}, "method": {"name": "r²SCAN on a slab", "program": "dft"}, "notes": ["Those differ slightly, which adds to the error of any difference between the runs, and can by itself fail a check.", "The cut breaks 13.8 Ba–O (2.70 to 2.82 Å) and 3.1 Ca–O (2.24 Å) bonds per nm², for the two new faces together.", "The slab's two sides differ, so its energy and stress are their means, and any pair of numbers is in the order of the terminations.", "The slab is bare and stoichiometric. A learned potential (PET-OMat) chose its cut.", "The remaining notes are on the crystal's structure and ground state.", "The gap in r²SCAN is typically 20 to 30% too narrow, by our tests."], "caution": "Some of these results are doubtful; see the notes after them.", "structure": {"cell": {"a": 5.317, "b": 7.775, "c": 7.768}, "sites": [["Ba", "2a", 0, 0, 0], ["Ba", "4e", 0.5, 0.2499, 0.246], ["Ca", "2a", 0, 0, 0.4725], ["O", "2b", 0.5, 0, 0.5049], ["O", "2b", 0.5, 0, 0.9955], ["O", "4d", 0, 0.2205, 0.2879]], "relaxed_in": "r²SCAN", "starting_structure": "a calculated one from the Open Quantum Materials Database", "slab": {"atoms": 64, "thickness_A": 19.7, "surface_cell": {"a": 5.32, "b": 12.28, "gamma": 90.0}}}, "values": {"mean_surface_energy_J_per_m2": null, "ionisation_energy_eV": null, "electron_affinity_eV": null}, "ground_state": {"method": "r²SCAN", "program": "dft", "energy_above_hull_meV_per_atom": 103, "magnetic_order": "none"}, "notes_on_the_results": {"notes": ["As cut, the slab has an electric field inside, from a polar cut or from charge that passes between its sides, and it wasn't relaxed. Another termination of this face needn't have one. Such a field tilts a slab's levels, and makes its energy depend on its thickness. So its figures are unreliable, and none is given as a value."], "on_the_method": {"known_error": "None applies, since it gives no value."}}, "run_times": {"this_property": ["The learned potential PET-OMat, first guess at the structure, which DFT may not use (8 atoms): 9 s on 4 vCPUs (AMD EPYC).", "The learned potential PET-OMat, screening and relaxations of candidate slabs, 4 runs (at most 128 atoms): from 62 s (1 face) to 4.8 min (12 faces) on 16 vCPUs (AMD EPYC), summing to 10 min.", "r²SCAN single point, 6 runs: from 6 s (8 atoms, 80 k-points) to 94 s (8 atoms, 1,485 k-points) on 4 vCPUs, summing to 4.9 min.", "r²SCAN single point, 4 runs (cell with vacuum): from 28 s (40 atoms, 12 k-points) to 7.3 min (64 atoms, 55 k-points) on 16 vCPUs (Intel Xeon), summing to 12 min.", "r²SCAN single point (64 atoms, 8 k-points, cell with vacuum): 4 s on one H100 GPU.", "r²SCAN single point, 6 runs: from 5 s (8 atoms, 80 k-points) to 72 s (24 atoms, 12 k-points, cell with vacuum) on 4 vCPUs, summing to 3.0 min.", "r²SCAN relaxation in a fixed cell, 2 runs (24 atoms, cell with vacuum): 28 s (9 k-points, 7 steps) and 40 s (12 k-points, 4 steps) on 4 vCPUs.", "r²SCAN relaxation in a fixed cell (32 atoms, 9 k-points, cell with vacuum, 9 steps): 77 s on 4 vCPUs (Intel Xeon Platinum 8488C).", "r²SCAN relaxation in a fixed cell (40 atoms, 12 k-points, cell with vacuum, 8 steps): 37 s on 16 vCPUs (Intel Xeon).", "r²SCAN single point with band energies, 2 runs (cell with vacuum): 46 s (32 atoms, 16 k-points, bands at 24 k-points) and 54 s (40 atoms, 12 k-points, bands at 22 k-points) on 16 vCPUs (Intel Xeon).", "r²SCAN single point with band energies (8 atoms, 54 k-points, bands at 1 k-point): 7 s on 4 vCPUs (Intel Xeon 6975P-C).", "HSE06 single point with band energies (8 atoms, 54 k-points, bands at 1 k-point): 10 s on 16 vCPUs (Intel Xeon).", "HSE06 single point, 2 runs (24 atoms, cell with vacuum): 36 s (9 k-points) and 46 s (6 k-points) on 16 vCPUs (Intel Xeon).", "r²SCAN single point (32 atoms, 16 k-points, cell with vacuum): 97 s on 4 vCPUs (AMD EPYC 9R45).", "r²SCAN single point, 3 runs (32 atoms, cell with vacuum): from 37 s (16 k-points) to 3.7 min (110 k-points) on 16 vCPUs, summing to 6.1 min.", "Together these used 9.4 vCPU-hours and 4 s of an H100.", "These runs were for 6 cuts of its faces together."]}}